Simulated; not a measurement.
{"formula": "Fe2Ni6Cu", "space_group": "C2/m", "property": "orbital make-up of the electronic states", "method": {"name": "r²SCAN, with Löwdin's projections of the states", "program": "our DFT code", "known_error": "In our tests on 61 crystals, our DFT code and VASP agreed within 0.05 eV on a centre and 1 point on a share nine times in ten, but another choice of orbitals often changes a share by 10 to 60% of itself, and typically moves a centre by 0.1 eV, or by 0.3 for an early metal's d and 0.7 for a metal's p."}, "notes": ["Our DFT code projects the states on free atoms' orbitals, made orthogonal by Löwdin's method, and our own script averages over energy, so counts and shares are approximate.", "A shell's centre is the mean energy of the middle 80% of its filled states, over all its element's atoms, and its marks are the means around their 10% and 90% points. Its count includes its share of the bonds, so a formally empty shell has one too.", "Energies are from the Fermi level, and states are counted down to −12 eV. A shell may have gaps between its marks, so its centre is a mean and needn't be a level. Weight in a distant band can pull a mark far out, and the centre too.", "Densities of states are of both spins, and are converged to about 5%, except beside narrow peaks and in dips. Those at the Fermi level are averaged over about 0.1 eV, so beside a steep edge they take in its tail.", "The rest of the states lies in shells that aren't named, such as most elements' outer s, or in no orbital, as between the atoms. Most metals' empty p shells aren't projected on, so their neighbours' counts and shares take in part of that weight.", "The remaining notes are on the crystal's structure and ground state.", "r²SCAN puts the magnetic metals Cr, Fe and Co too low in energy beside many of their compounds, so one that has been made can seem unstable, most of all where that element is among its competing phases.", "r²SCAN can give a metal moments that are too large, or that the real one lacks, and can choose the wrong order."], "values": {"filled_shells": {"Fe 3d": {"electrons_per_atom": 6.6, "centre_eV": -3.49, "lower_mark_eV": -5.3, "upper_mark_eV": -1.2}, "Ni 3d": {"electrons_per_atom": 8.8, "centre_eV": -2.26, "lower_mark_eV": -4.3, "upper_mark_eV": -0.8}, "Cu 3d": {"electrons_per_atom": 9.7, "centre_eV": -3.26, "lower_mark_eV": -4.7, "upper_mark_eV": -1.6}}, "states_at_the_fermi_level_per_eV_per_atom": 0.69, "mean_states_per_eV_per_atom_in_ranges_from_the_fermi_level": {"−1.5 to 0 eV": 1.5, "−0.3 to 0 eV": 0.71, "0 to 0.3 eV": 0.76, "0 to 1.5 eV": 0.81}, "shares_at_the_fermi_level_percent": {"Ni 3d": 66, "Fe 3d": 16, "Cu 3d": 3, "the rest": 16}, "states_at_the_fermi_level_per_eV_per_atom_of_its_element": {"Fe 3d": 0.49, "Ni 3d": 0.68, "Cu 3d": 0.16}}, "structure": {"cell": {"a": 7.775, "b": 3.554, "c": 7.429, "beta": 107.12}, "sites": [["Fe", "4i", 0.3277, 0, 0.7752], ["Ni", "4i", 0.0028, 0, 0.3366], ["Ni", "4i", 0.3351, 0, 0.4468], ["Ni", "4i", 0.3356, 0, 0.1127], ["Cu", "2a", 0, 0, 0]], "relaxed_in": "r²SCAN", "starting_structure": "a calculated one from the Alexandria database"}, "ground_state": {"method": "r²SCAN", "program": "our DFT code", "energy_above_hull_meV_per_atom": 60, "magnetic_order": "ferromagnetic"}, "notes_on_the_results": {"notes": ["Within 1.5 eV of the Fermi level the density of states, per eV and atom and averaged over about 0.1 eV, is highest (2.94) at −1.25 eV. Within 1.5 eV of the Fermi level it is lowest (0.49) at +0.65 eV."]}, "run_times": {"this_property": ["Our DFT code, r²SCAN single point with density of states (9 atoms, 605 k-points, 4,000-point k-mesh for the density of states, spin-polarised): 2.2 min on 16 vCPUs (AMD EPYC)."]}}